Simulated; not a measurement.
{"material": "amorphous SiO₂/largely crystalline HfO₂ with an oxide layer of 75% Al and 25% Eu", "family": "dipole layers between amorphous silica and largely crystalline hafnia", "design": {"dopant": "Eu", "codopant": "Al", "share": 75}, "added_cations_1e14_per_cm2": {"Al": 5.44, "Eu": 1.81}, "method": "Learned potentials made this structure. NEP89 quenched the two films, and PET-MAD relaxed them, and then, with every mass set to 25 u, melted the middle of the stack at 5000 K, held it at 3200 K for 4.5 ps, cooled it to 1400 K in 9 ps and then to 100 K, and relaxed it. r²SCAN in VASP at 420 eV (PAW, Γ point, dipole correction) then relaxed it for up to 12 steps, towards 0.12 eV/Å. Atoms tagged 0 stayed where the potentials put them, and those tagged 2 moved as one body. A threshold shift is the vacuum step of a blank, which is the same stack with a layer of HfO₂, less this stack's. The learned potential is poor for open 4f shells, so it melted Y in place of Eu, and only the DFT relaxation tells the two apart. There Eu is trivalent, with its 4f electrons held in the core, so their levels are left out of the gap. Our DFT code has no PAW file of Eu, Gd or Yb with 4f in the core, so VASP calculated these cells. The undoped ones are our DFT code's.", "check_against_measurements": "This method missed its check: for six elements, differences between mean shifts were 0.32 V off, where 0.25 was allowed and predicting no change gives 0.44. That supports a large change's direction, and not its size. The other quantities are unchecked. Measured with Al alone, in other stacks: +40 mV for each 10¹⁴/cm² (Suarez-Segovia et al., IEEE Electron Device Letters), and +0.12 V for 0.56 nm of its oxide (Zheng et al., IEEE Transactions on Electron Devices, 2022). No measured shift was compared for Eu.", "limits": "There is no silicon channel, gate metal or fixed charge, and the layer was put at the interface by hand. The potentials have no explicit long-range electrostatics. PET-MAD's energies favour large dipoles more than r²SCAN's do, so it probably exaggerates differences between layers. The slab's free faces can set its gap. The melt's height is fixed by an assumed volume for each oxide, which the added thickness mostly repeats.", "note": "This is one small glass. Its step scatters from glass to glass by 0.6 to 1.2 V, depending on the layer, so only the mean of many is a prediction. A state's shares are of its weight inside VASP's PAW spheres, and another division would give other shares.", "zero_of_the_shifts": "The blank only adds HfO₂ to HfO₂, which should shift nothing, yet its vacuum step lies 0.26 ± 0.05 V from that of the stack with no layer, for an unknown cause. So the zero of these shifts is unsure by about that much, and those from the blank were mostly more negative than the measured ones.", "threshold_shift_of_all_cells_V": {"mean": 0.061, "standard_error": 0.088, "cells": 125, "mean_from_the_stack_with_no_layer": 0.329}, "r2SCAN": {"vacuum_step_hafnia_less_silica_eV": -2.42, "slab_gap_eV": 2.913, "highest_filled_state_shares": {"Si": 0.0, "O": 0.94, "Hf": 0.0, "Al": 0.01, "Eu": 0.05}, "lowest_empty_state_shares": {"Si": 0.0, "O": 0.15, "Hf": 0.85, "Al": 0.0, "Eu": 0.0}, "threshold_shift_V": 0.337, "largest_force_left_eV_per_angstrom": 0.151, "dopants": {"Al": {"effective_coordination_number": 3.95, "oxygen_bond_angstrom": 1.779, "share_of_its_oxygens_on_Si": 0.33, "share_of_its_oxygens_on_Hf": 0.57}, "Eu": {"effective_coordination_number": 4.24, "oxygen_bond_angstrom": 2.298, "share_of_its_oxygens_on_Si": 0.5, "share_of_its_oxygens_on_Hf": 0.3}}, "Si_O_Si_bridges": 40, "oxygens_on_one_Si": 16, "O_O_bonds": 0}, "structure_from_the_learned_potentials": {"cell_angstrom": [10.5, 10.5, 29.0], "elements": "Si Si Si O O Si O Si O O O O O Si O Si O Si O O O Si O O Si O O O O O Si Si Si O Si Si O Si O O O O Si O Si O O O O O Si Si O O O Si Si O O O Si O O Si O O O O O O O O Hf O O O Hf O O O O O O O O O O O Hf Hf O O O O Hf O Hf Hf Hf Hf Hf O O O O Hf O Hf O Hf Hf O O O O Hf O O Hf O Hf Hf Hf O O Hf Hf O Hf Hf O O O O Hf O O O O O O O O O Al O O O Al Al O Al O O Al O O O O Eu Al Eu O O", "tags": "10000010011110101010001000001111110011000001101000111111111011110110100012221221221222211111122111212121121212221121112221122111221221211122122111111111111111111111", "positions_angstrom": [[4.915, 6.266, 12.103], [4.351, 6.326, 9.065], [2.448, 8.462, 8.216], [2.838, 4.144, 6.376], [7.627, 9.33, 5.519], [5.653, 1.527, 7.966], [4.758, 1.028, 9.238], [7.677, 0.293, 6.213], [6.146, 0.677, 6.646], [8.067, 3.234, 18.793], [0.048, 6.645, 10.711], [4.096, 6.225, 10.673], [3.833, 6.852, 13.146], [7.079, 5.138, 6.319], [6.706, 2.877, 14.281], [1.261, 4.443, 6.626], [2.301, 3.472, 10.786], [0.442, 7.311, 6.567], [2.51, 0.275, 10.765], [1.574, 8.473, 6.833], [0.241, 3.421, 5.825], [9.214, 2.897, 6.141], [7.689, 2.873, 11.514], [8.537, 1.519, 5.482], [8.112, 7.9, 6.149], [5.745, 7.101, 8.907], [7.882, 7.853, 7.77], [10.353, 6.924, 8.018], [10.3, 3.178, 10.16], [9.95, 10.278, 12.083], [0.044, 7.674, 9.473], [8.988, 10.099, 10.743], [9.135, 6.22, 11.381], [2.904, 4.35, 13.194], [7.291, 6.694, 8.759], [4.309, 4.074, 7.055], [8.422, 0.814, 13.95], [7.373, 1.493, 14.985], [3.362, 9.729, 8.564], [4.557, 2.524, 7.367], [8.149, 4.062, 5.757], [8.451, 0.153, 7.631], [8.473, 1.536, 8.499], [9.578, 8.914, 9.805], [3.142, 0.695, 9.372], [7.405, 5.312, 7.91], [1.546, 8.297, 9.567], [3.285, 7.091, 8.131], [7.002, 2.208, 8.569], [9.685, 7.836, 5.714], [2.848, 8.821, 15.428], [9.286, 3.203, 11.463], [8.061, 6.437, 10.15], [5.871, 5.045, 12.649], [10.063, 2.367, 12.612], [9.878, 0.918, 13.267], [2.178, 1.015, 14.376], [9.05, 1.004, 9.917], [2.509, 1.827, 13.05], [4.376, 4.826, 8.489], [3.116, 3.101, 12.185], [6.134, 7.369, 11.959], [4.676, 2.768, 11.939], [1.299, 3.226, 9.487], [0.984, 4.418, 8.246], [2.071, 1.893, 8.803], [2.77, 9.953, 14.212], [9.368, 2.627, 7.739], [7.476, 9.806, 11.101], [7.318, 6.586, 5.584], [1.026, 5.926, 5.988], [5.529, 4.662, 6.129], [0.92, 10.014, 19.385], [3.662, 6.527, 21.695], [6.15, 1.28, 23.454], [3.662, 10.026, 21.697], [1.278, 3.081, 19.346], [6.192, 6.527, 21.498], [0.945, 6.523, 21.518], [10.332, 4.839, 19.744], [6.149, 4.778, 23.452], [3.35, 1.273, 23.515], [7.44, 0.942, 19.022], [8.589, 8.275, 23.518], [0.904, 4.773, 23.475], [6.15, 8.283, 23.448], [8.919, 3.02, 21.703], [4.652, 9.676, 12.039], [6.174, 10.006, 19.418], [3.839, 4.88, 18.053], [4.939, 8.297, 19.852], [10.414, 3.117, 17.898], [2.618, 6.517, 17.773], [6.191, 10.034, 21.494], [2.201, 6.524, 23.098], [2.247, 8.416, 19.424], [1.147, 6.591, 19.312], [2.848, 5.66, 14.642], [10.037, 1.272, 21.998], [9.101, 1.518, 18.024], [7.442, 10.025, 23.082], [10.214, 8.213, 19.829], [0.946, 10.025, 21.517], [10.316, 6.939, 17.644], [4.901, 10.068, 17.849], [2.201, 3.022, 23.098], [8.207, 1.94, 16.302], [10.034, 4.772, 22.0], [9.892, 10.04, 18.028], [7.442, 6.524, 23.085], [2.201, 10.024, 23.098], [8.919, 10.023, 21.701], [2.244, 0.988, 18.91], [5.261, 2.938, 17.614], [6.194, 3.023, 21.495], [6.242, 2.83, 19.368], [0.558, 0.748, 14.386], [7.928, 8.553, 16.802], [7.442, 3.021, 23.084], [3.349, 8.274, 23.514], [4.78, 4.776, 21.979], [3.688, 1.392, 17.528], [6.448, 6.703, 19.442], [0.946, 3.018, 21.516], [3.665, 3.025, 21.699], [6.418, 8.866, 15.638], [3.773, 8.222, 18.038], [6.788, 6.606, 14.971], [4.78, 8.278, 21.976], [4.782, 1.276, 21.978], [2.756, 3.171, 17.915], [0.905, 8.275, 23.475], [8.588, 4.771, 23.516], [7.99, 5.827, 18.859], [10.035, 8.274, 22.0], [2.353, 4.882, 19.618], [10.352, 1.34, 19.874], [2.426, 9.4, 16.898], [0.906, 1.276, 23.475], [8.592, 1.271, 23.517], [5.234, 4.706, 19.718], [8.919, 6.524, 21.706], [3.348, 4.776, 23.513], [4.984, 1.281, 19.864], [6.25, 9.192, 12.102], [4.24, 4.971, 15.966], [5.216, 6.624, 17.871], [2.873, 1.505, 15.746], [9.057, 8.352, 18.211], [10.269, 5.826, 16.251], [2.036, 7.578, 14.867], [7.235, 7.133, 13.381], [6.296, 0.373, 15.439], [8.788, 7.074, 12.681], [6.253, 3.295, 12.45], [1.076, 5.188, 15.416], [4.397, 8.347, 15.839], [6.951, 8.873, 13.735], [8.814, 4.931, 16.558], [6.569, 4.678, 15.779], [9.115, 4.565, 18.37], [2.773, 9.106, 12.0], [7.535, 8.471, 19.316], [9.302, 4.744, 11.938]]}, "structure_after_r2SCAN": {"cell_angstrom": [10.5, 10.5, 29.0], "elements": "Si Si Si O O Si O Si O O O O O Si O Si O Si O O O Si O O Si O O O O O Si Si Si O Si Si O Si O O O O Si O Si O O O O O Si Si O O O Si Si O O O Si O O Si O O O O O O O O Hf O O O Hf O O O O O O O O O O O Hf Hf O O O O Hf O Hf Hf Hf Hf Hf O O O O Hf O Hf O Hf Hf O O O O Hf O O Hf O Hf Hf Hf O O Hf Hf O Hf Hf O O O O Hf O O O O O O O O O Al O O O Al Al O Al O O Al O O O O Eu Al Eu O O", "tags": "10000010011110101010001000001111110011000001101000111111111011110110100012221221221222211111122111212121121212221121112221122111221221211122122111111111111111111111", "positions_angstrom": [[4.856, 6.368, 12.077], [4.351, 6.326, 9.065], [2.448, 8.462, 8.216], [2.838, 4.144, 6.376], [7.627, 9.33, 5.519], [5.653, 1.527, 7.966], [4.721, 1.05, 9.236], [7.677, 0.293, 6.213], [6.146, 0.677, 6.646], [7.582, 3.824, 18.466], [0.047, 6.703, 10.762], [4.062, 6.206, 10.659], [3.806, 7.077, 13.062], [7.079, 5.138, 6.319], [6.425, 2.912, 13.946], [1.261, 4.443, 6.626], [2.172, 3.716, 10.63], [0.442, 7.311, 6.567], [2.338, 0.376, 10.714], [1.574, 8.473, 6.833], [0.241, 3.421, 5.825], [9.214, 2.897, 6.141], [7.51, 3.1, 11.271], [8.537, 1.519, 5.482], [8.112, 7.9, 6.149], [5.745, 7.101, 8.907], [7.882, 7.853, 7.77], [10.353, 6.924, 8.018], [10.2, 3.243, 10.103], [9.738, 10.25, 12.096], [0.041, 7.669, 9.468], [8.921, 10.092, 10.667], [9.121, 6.276, 11.409], [2.721, 4.681, 12.993], [7.291, 6.694, 8.759], [4.309, 4.074, 7.055], [8.236, 0.874, 13.969], [7.052, 1.625, 14.771], [3.362, 9.729, 8.564], [4.557, 2.524, 7.367], [8.149, 4.062, 5.757], [8.451, 0.153, 7.631], [8.473, 1.536, 8.499], [9.618, 8.942, 9.77], [3.094, 0.721, 9.355], [7.405, 5.312, 7.91], [1.554, 8.274, 9.572], [3.285, 7.091, 8.131], [7.002, 2.208, 8.569], [9.685, 7.836, 5.714], [2.513, 9.208, 15.041], [9.13, 3.297, 11.342], [8.084, 6.484, 10.148], [5.713, 5.117, 12.746], [9.754, 2.371, 12.495], [9.649, 0.956, 13.208], [1.948, 1.346, 14.16], [9.048, 1.031, 9.921], [2.176, 2.219, 12.868], [4.376, 4.826, 8.489], [2.927, 3.391, 12.025], [6.124, 7.383, 11.808], [4.46, 2.986, 11.771], [1.204, 3.248, 9.417], [0.984, 4.418, 8.246], [2.026, 1.932, 8.764], [2.698, 10.392, 13.912], [9.368, 2.627, 7.739], [7.38, 9.762, 10.822], [7.318, 6.586, 5.584], [1.026, 5.926, 5.988], [5.529, 4.662, 6.129], [0.404, 10.573, 19.058], [3.142, 7.114, 21.348], [5.629, 1.867, 23.107], [3.142, 10.613, 21.35], [0.786, 3.653, 19.026], [5.671, 7.114, 21.15], [0.424, 7.11, 21.171], [9.826, 5.396, 19.429], [5.628, 5.365, 23.105], [2.829, 1.86, 23.168], [6.918, 1.543, 18.79], [8.068, 8.862, 23.171], [0.383, 5.36, 23.128], [5.629, 8.87, 23.1], [8.398, 3.607, 21.356], [4.455, 9.535, 11.583], [5.636, 10.588, 19.091], [3.368, 5.462, 17.752], [4.436, 8.882, 19.544], [9.939, 3.648, 17.594], [2.133, 7.047, 17.475], [5.67, 10.621, 21.146], [1.68, 7.111, 22.751], [1.707, 8.985, 19.071], [0.659, 7.136, 18.983], [2.49, 6.054, 14.334], [9.516, 1.858, 21.651], [8.605, 2.08, 17.799], [6.921, 10.612, 22.735], [9.683, 8.762, 19.495], [0.425, 10.612, 21.17], [9.867, 7.394, 17.333], [4.298, 10.629, 17.589], [1.68, 3.609, 22.75], [7.697, 2.332, 16.078], [9.513, 5.358, 21.653], [9.36, 10.591, 17.735], [6.921, 7.111, 22.738], [1.68, 10.611, 22.751], [8.398, 10.61, 21.354], [1.707, 1.524, 18.58], [4.851, 3.467, 17.282], [5.673, 3.61, 21.148], [5.772, 3.414, 19.047], [0.378, 0.906, 14.273], [7.547, 8.869, 16.479], [6.921, 3.608, 22.737], [2.828, 8.861, 23.167], [4.26, 5.363, 21.632], [3.278, 1.987, 17.34], [5.96, 7.294, 19.106], [0.426, 3.605, 21.169], [3.144, 3.612, 21.352], [6.05, 9.037, 15.302], [3.255, 8.767, 17.705], [6.451, 6.946, 14.745], [4.259, 8.865, 21.629], [4.261, 1.863, 21.631], [2.316, 3.733, 17.672], [0.384, 8.862, 23.128], [8.067, 5.358, 23.169], [7.525, 6.446, 18.547], [9.514, 8.861, 21.653], [1.84, 5.451, 19.315], [9.839, 1.902, 19.569], [1.885, 9.691, 16.453], [0.385, 1.863, 23.128], [8.071, 1.858, 23.17], [4.746, 5.278, 19.394], [8.398, 7.11, 21.359], [2.827, 5.362, 23.166], [4.444, 1.891, 19.512], [6.074, 9.226, 11.759], [3.796, 5.438, 15.718], [4.7, 7.21, 17.599], [2.567, 1.919, 15.537], [8.576, 8.851, 17.922], [9.805, 6.308, 15.911], [1.789, 8.059, 14.195], [7.182, 7.424, 13.25], [5.944, 0.54, 15.202], [8.767, 7.157, 12.708], [6.071, 3.41, 12.23], [0.675, 5.784, 15.09], [3.999, 8.727, 15.595], [6.742, 9.138, 13.439], [8.376, 5.39, 16.226], [6.13, 4.853, 15.306], [8.619, 5.161, 18.04], [2.493, 9.054, 11.841], [6.995, 9.083, 18.952], [9.246, 4.796, 11.951]]}, "run_times": ["melt and quench of 2 cells with the learned potential PET-MAD, 64 runs (164 atoms): 3,118 to 6,490 s each on 4 vCPUs (AMD EPYC).", "r²SCAN relaxation in VASP, 128 runs (164 atoms): 824 to 10,440 s each on 16 vCPUs (AMD EPYC, Intel Xeon).", "HSE06 single point in VASP, 4 runs (164 atoms): 1,146 to 2,116 s each on 16 vCPUs (AMD EPYC)."]}